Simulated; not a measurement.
{"formula": "TiTaC2", "space_group": "R-3m", "property": "surface energy and work function", "of": {"face": "(1 0 -1 1)", "termination": "half a plane of Ti, with C at 0.67 Å beneath it as cut"}, "method": {"name": "r²SCAN on a slab", "program": "dft", "known_error": "In our r²SCAN tests, work functions were 0.2 eV too low on average and up to 0.7 (37 faces of 16 crystals), and five elements' mean surface energies within 21% of measurement; compounds' are untested."}, "notes": ["The surface stress is rough: in our test on one face of a metal, it went from 0.8 to 1.9 N/m with the mesh and the thickness.", "The cut leaves half of one plane on each side, and a face that ends in a whole plane can have very different values.", "The slab is bare and stoichiometric. A learned potential (PET-OMat) chose its cut and starting positions, from which r²SCAN relaxed it. A reconstruction may have been missed, and no other thickness was tried.", "The values leave out spin–orbit coupling."], "caution": "The crystal's structure or ground state is in some doubt; see the notes after the results.", "structure": {"cell": {"a": 3.114, "c": 15.209}, "sites": [["Ti", "3a", 0, 0, 0], ["Ta", "3b", 0, 0, 0.5], ["C", "6c", 0, 0, 0.251]], "relaxed_in": "r²SCAN", "starting_structure": "a calculated one from the Materials Project", "slab": {"atoms": 48, "thickness_A": 15.9, "surface_cell": {"a": 5.38, "b": 6.23, "gamma": 73.2}}}, "values": {"surface_energy_J_per_m2": 3.17, "work_function_eV": 2.82, "tensile_surface_stress_averaged_over_directions_N_per_m": 0.3, "outer_atoms_move_out_from_slab_middle_A": {"Ti": -0.2}}, "ground_state": {"method": "r²SCAN", "program": "dft", "energy_above_hull_meV_per_atom": 10, "magnetic_order": "none"}, "notes_on_the_results": {"notes": ["The cut breaks 18.7 Ti–C (2.19 Å), 18.7 Ti–Ta (3.11 Å), 18.7 Ti–Ti (3.11 Å), 12.5 Ta–C (2.21 Å) and 12.5 Ta–Ta (3.11 Å) bonds per nm², for the two new faces together.", "Another cut of this face gives 3.5 J/m², as the mean of its two sides.", "The remaining notes are on the crystal's structure and ground state.", "The crystal lies 10 meV per atom above another structure of this formula, one from our own calculations in space group I4_1/amd."]}, "run_times": {"this_property": ["The learned potential PET-OMat, first guess at the structure, which DFT may not use (4 atoms): 8 s on 4 vCPUs (Intel Xeon).", "The learned potential PET-OMat, screening and relaxations of candidate slabs, 3 runs (at most 112 atoms): from 34 s (1 face) to 71 s (12 faces) on 16 vCPUs (AMD EPYC), summing to 2.4 min.", "r²SCAN relaxation in a fixed cell (28 atoms, 72 k-points, cell with vacuum, 5 steps): 2.2 min on 4 vCPUs (Intel Xeon Platinum 8259CL).", "r²SCAN relaxation in a fixed cell, 3 runs (cell with vacuum): from 25 s to 68 s (both of those: 24 atoms, 84 k-points, 6 steps) on 16 vCPUs (AMD EPYC), summing to 2.7 min.", "r²SCAN single point (28 atoms, 162 k-points, cell with vacuum): 3 s on one H100 GPU.", "r²SCAN single point, 2 runs (4 atoms): 48 s (4,950 k-points) and 68 s (4,860 k-points) on 4 vCPUs.", "r²SCAN single point, 5 runs: from 25 s (8 atoms, 2,475 k-points) to 96 s (48 atoms, 99 k-points, cell with vacuum) on 16 vCPUs (AMD EPYC), summing to 4.3 min.", "Together these used 2.8 vCPU-hours and 3 s of an H100.", "These runs were for 4 cuts of its faces together."]}}